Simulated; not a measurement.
{"formula": "Ca4BiSbS", "space_group": "Cmcm", "property": "effective masses", "method": {"name": "r²SCAN+rVV10 without spin–orbit coupling or phonons, as the bare bands' conductivity masses, averaged over each edge's carriers at 300 K", "program": "The DFT code and BoltzTraP2 26.3.1", "known_error": "Without spin–orbit coupling, masses in compounds of Tl, Pb, Bi, Po or At can be far off, and in our tests on two lead chalcogenides were about four times the measured ones or more."}, "notes": ["A carrier's mass is the harmonic mean over directions.", "The distance to the next band is the least at one k-point, among the states within 0.1 eV of the edge.", "Spin–orbit coupling on its heavy atoms can change the masses markedly.", "Coordinates of k are in the reciprocal axes of the conventional cell.", "The remaining notes are on the crystal's structure and ground state.", "Without spin–orbit coupling, the gap in r²SCAN+rVV10 of a compound of Pb, Bi or Po can be far wider than the real one, as it is in PbTe and Bi₂Te₃.", "With spin–orbit coupling a gap in r²SCAN+rVV10 is usually too narrow, so it needn't be nearer the real one than the gap without."], "values": {"electron_mass_mₑ": 0.37, "electron_masses_by_direction_mₑ": {"along c": 0.28, "along a": 0.28, "along b": 1.1}, "electron_density_of_states_mass_mₑ": 0.41, "effective_density_of_conduction_states_at_300_K_per_cm3": 6.7e+18, "conduction_bottom_at": "zone-boundary point k = (0, 1, 0)", "distance_to_the_next_conduction_band_eV": 0.05, "hole_mass_mₑ": 0.39, "hole_masses_by_direction_mₑ": {"along b": 0.19, "along c": 0.8, "along a": 0.81}, "hole_density_of_states_mass_mₑ": 0.47, "effective_density_of_valence_states_at_300_K_per_cm3": 8.2e+18, "valence_top_at": "Γ", "distance_to_the_next_valence_band_eV": 0.16}, "structure": {"cell": {"a": 7.269, "b": 16.442, "c": 7.266}, "sites": [["Ca", "4c", 0, 0.0736, 0.25], ["Ca", "4c", 0, 0.4229, 0.25], ["Ca", "8d", 0.25, 0.25, 0], ["Bi", "4c", 0, 0.6135, 0.25], ["Sb", "4c", 0, 0.8842, 0.25], ["S", "4c", 0, 0.2486, 0.25]], "relaxed_in": "r²SCAN+rVV10", "starting_structure": "a calculated one from the Alexandria database"}, "ground_state": {"method": "r²SCAN+rVV10", "program": "dft", "energy_above_hull_meV_per_atom": 81, "magnetic_order": "none"}, "run_times": {"this_property": ["r²SCAN+rVV10 single point with band energies, 6 runs (14 atoms, 36 k-points): from 10 s (bands at 32 k-points) to 27 s (bands at 320 k-points) on 16 vCPUs (AMD EPYC), summing to 1.8 min.", "BoltzTraP2, band interpolation and Boltzmann transport (14 atoms, 6 bands, 518 irreducible k-points): 14 s on 4 vCPUs (AMD EPYC).", "Together these used 30 vCPU-minutes."]}}